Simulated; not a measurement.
{"series": "A free film of tetragonal (P4₂/nmc) ZrO2 with (001) faces, 6 layers of cations thick, bare", "what_changes": "the strain", "about": "These values are gathered from the members' own records, and the series may have further members that aren't given here. A pair of members is compared in the methods that have both. The methods disagree on it if two put it in opposite orders, each by more than any stated margin, and it's otherwise too close to tell if one is within that margin. Signs are counted likewise. A percentage is null where the mean size is within the margin. Agreement between methods doesn't show that they're right.", "quantities": [{"quantity": "the mean surface energy of its two faces, in J/m²", "methods_and_checks": ["Single points, in VASP unless another code is named, on r²SCAN+rVV10 structures that the learned potential PET-MAD searched, at 0 K with static nuclei. One-shot HSE06 is HSE06's energy and levels on r²SCAN+rVV10's orbitals, without self-consistency. r²SCAN+rVV10's bare surface energies, as means over Wulff shapes, against 17 measured on oxides, nearly all by calorimetry on powders: 28% off on average (our mark is 25%), and 7 are too large in size; the changes between them are 79% off (mark 50%), and 37 of 49 go the right way. This missed our marks. The measurements disagree too: monoclinic ZrO2 has 3.45 J/m² by its heat of solution (Radha et al., 2009), and 1.93 by that of adsorbing water (Drazin and Castro, 2015). r²SCAN+rVV10's shifts of the outer atoms, against 18 from diffraction on TiO2, Al2O3, MgO and ZnO: 64% off on average (our mark is 40%), and 12 are too large in size; 16 of 18 have the right sign. This missed our marks. A search with twice the effort, from another seed, found a lower form, by over 0.02 J/m², in 0 of 40 bare films that keep their phase. The largest gain was 0.00 J/m², or 0% of their mean surface energy. The records give the forms so found, but a film with no such start may have missed as much."], "members": [{"member": "at -3% biaxial strain", "r²SCAN+rVV10": 1.578, "r²SCAN": 1.296, "PBEsol": 1.282, "LDA": 1.629, "one-shot HSE06": 1.193, "HSE06": 1.196}, {"member": "at -1.5% biaxial strain", "r²SCAN+rVV10": 1.628, "r²SCAN": 1.355, "PBEsol": 1.333, "LDA": 1.663, "one-shot HSE06": 1.246, "HSE06": 1.249}, {"member": "at its crystal's own lattice", "note": "A film that we count as having left this phase is 0.03 J/m² lower in r²SCAN+rVV10.", "r²SCAN+rVV10": 1.649, "r²SCAN": 1.385, "PBEsol": 1.354, "LDA": 1.664, "one-shot HSE06": 1.269, "HSE06": 1.273}, {"member": "at +1.5% biaxial strain", "note": "A film that we count as having left this phase is 0.13 J/m² lower in r²SCAN+rVV10. Any faces with which it leaves its phase are passed over, so its faces needn't be those that it has at other thicknesses.", "r²SCAN+rVV10": 1.624, "r²SCAN": 1.352, "PBEsol": 1.294, "LDA": 1.595, "one-shot HSE06": 1.176, "HSE06": 1.181}, {"member": "at +3% biaxial strain", "note": "It keeps its phase only while its symmetry is held.", "r²SCAN+rVV10": 1.624, "r²SCAN": 1.377, "PBEsol": 1.334, "LDA": 1.609, "one-shot HSE06": 1.252, "HSE06": 1.256}, {"member": "with its lattice free", "note": "It has left its phase, as it was cut."}], "agreement": {"margin": 0.02, "all methods": {"on_each_member's_sign": {"agree": 5, "disagree": 0}, "on_each_pair's_order": {"agree": 3, "disagree": 2, "too_close_to_tell": 5}}, "r²SCAN against r²SCAN+rVV10": {"on_each_member's_sign": {"agree": 5, "disagree": 0}, "on_each_pair's_order": {"agree": 6, "disagree": 0, "too_close_to_tell": 4}, "mean_difference": -0.268, "mean_absolute_difference_as_percent_of_the_mean_size": 16.5, "mean_absolute_difference_in_changes_between_members_as_percent_of_their_mean_size": 54.1}, "PBEsol against r²SCAN+rVV10": {"on_each_member's_sign": {"agree": 5, "disagree": 0}, "on_each_pair's_order": {"agree": 5, "disagree": 0, "too_close_to_tell": 5}, "mean_difference": -0.301, "mean_absolute_difference_as_percent_of_the_mean_size": 18.6, "mean_absolute_difference_in_changes_between_members_as_percent_of_their_mean_size": 55.5}, "LDA against r²SCAN+rVV10": {"on_each_member's_sign": {"agree": 5, "disagree": 0}, "on_each_pair's_order": {"agree": 4, "disagree": 1, "too_close_to_tell": 5}, "mean_difference": 0.0114, "mean_absolute_difference_as_percent_of_the_mean_size": 1.8, "mean_absolute_difference_in_changes_between_members_as_percent_of_their_mean_size": 143.8}, "one-shot HSE06 against r²SCAN+rVV10": {"on_each_member's_sign": {"agree": 5, "disagree": 0}, "on_each_pair's_order": {"agree": 5, "disagree": 0, "too_close_to_tell": 5}, "mean_difference": -0.393, "mean_absolute_difference_as_percent_of_the_mean_size": 24.3, "mean_absolute_difference_in_changes_between_members_as_percent_of_their_mean_size": 107.5}, "HSE06 against r²SCAN+rVV10": {"on_each_member's_sign": {"agree": 5, "disagree": 0}, "on_each_pair's_order": {"agree": 5, "disagree": 0, "too_close_to_tell": 5}, "mean_difference": -0.39, "mean_absolute_difference_as_percent_of_the_mean_size": 24.0, "mean_absolute_difference_in_changes_between_members_as_percent_of_their_mean_size": 106.8}}}, {"quantity": "the film's energy over the compound's usual crystal, in meV per cation", "methods_and_checks": ["Single points, in VASP unless another code is named, on r²SCAN+rVV10 structures that the learned potential PET-MAD searched, at 0 K with static nuclei. One-shot HSE06 is HSE06's energy and levels on r²SCAN+rVV10's orbitals, without self-consistency. r²SCAN+rVV10's bare surface energies, as means over Wulff shapes, against 17 measured on oxides, nearly all by calorimetry on powders: 28% off on average (our mark is 25%), and 7 are too large in size; the changes between them are 79% off (mark 50%), and 37 of 49 go the right way. This missed our marks. The measurements disagree too: monoclinic ZrO2 has 3.45 J/m² by its heat of solution (Radha et al., 2009), and 1.93 by that of adsorbing water (Drazin and Castro, 2015). r²SCAN+rVV10's shifts of the outer atoms, against 18 from diffraction on TiO2, Al2O3, MgO and ZnO: 64% off on average (our mark is 40%), and 12 are too large in size; 16 of 18 have the right sign. This missed our marks. A search with twice the effort, from another seed, found a lower form, by over 0.02 J/m², in 0 of 40 bare films that keep their phase. The largest gain was 0.00 J/m², or 0% of their mean surface energy. The records give the forms so found, but a film with no such start may have missed as much."], "members": [{"member": "at -3% biaxial strain", "r²SCAN+rVV10": 576.5, "r²SCAN": 537.5, "PBEsol": 495.0, "LDA": 510.6, "one-shot HSE06": 500.1, "HSE06": 500.0}, {"member": "at -1.5% biaxial strain", "r²SCAN+rVV10": 514.0, "r²SCAN": 468.4, "PBEsol": 443.9, "LDA": 481.4, "one-shot HSE06": 442.2, "HSE06": 442.2}, {"member": "at its crystal's own lattice", "note": "A film that we count as having left this phase is 0.03 J/m² lower in r²SCAN+rVV10.", "r²SCAN+rVV10": 504.2, "r²SCAN": 452.0, "PBEsol": 442.6, "LDA": 502.1, "one-shot HSE06": 437.9, "HSE06": 437.6}, {"member": "at +1.5% biaxial strain", "note": "A film that we count as having left this phase is 0.13 J/m² lower in r²SCAN+rVV10. Any faces with which it leaves its phase are passed over, so its faces needn't be those that it has at other thicknesses.", "r²SCAN+rVV10": 538.0, "r²SCAN": 474.3, "PBEsol": 472.1, "LDA": 557.2, "one-shot HSE06": 457.1, "HSE06": 457.0}, {"member": "at +3% biaxial strain", "note": "It keeps its phase only while its symmetry is held.", "r²SCAN+rVV10": 629.2, "r²SCAN": 563.6, "PBEsol": 577.4, "LDA": 683.1, "one-shot HSE06": 574.2, "HSE06": 573.6}, {"member": "with its lattice free", "note": "It has left its phase, as it was cut.", "r²SCAN+rVV10": 373.7, "r²SCAN": 311.5, "PBEsol": 291.0, "LDA": 359.2, "one-shot HSE06": 275.0, "HSE06": 275.1}], "agreement": {"margin": 3.0, "all methods": {"on_each_member's_sign": {"agree": 6, "disagree": 0}, "on_each_pair's_order": {"agree": 13, "disagree": 2}}, "r²SCAN against r²SCAN+rVV10": {"on_each_member's_sign": {"agree": 6, "disagree": 0}, "on_each_pair's_order": {"agree": 15, "disagree": 0}, "mean_difference": -54.7, "mean_absolute_difference_as_percent_of_the_mean_size": 10.5, "mean_absolute_difference_in_changes_between_members_as_percent_of_their_mean_size": 13.0}, "PBEsol against r²SCAN+rVV10": {"on_each_member's_sign": {"agree": 6, "disagree": 0}, "on_each_pair's_order": {"agree": 14, "disagree": 0, "too_close_to_tell": 1}, "mean_difference": -68.9, "mean_absolute_difference_as_percent_of_the_mean_size": 13.2, "mean_absolute_difference_in_changes_between_members_as_percent_of_their_mean_size": 14.4}, "LDA against r²SCAN+rVV10": {"on_each_member's_sign": {"agree": 6, "disagree": 0}, "on_each_pair's_order": {"agree": 13, "disagree": 2}, "mean_difference": -7.0, "mean_absolute_difference_as_percent_of_the_mean_size": 6.0, "mean_absolute_difference_in_changes_between_members_as_percent_of_their_mean_size": 50.5}, "one-shot HSE06 against r²SCAN+rVV10": {"on_each_member's_sign": {"agree": 6, "disagree": 0}, "on_each_pair's_order": {"agree": 15, "disagree": 0}, "mean_difference": -74.8, "mean_absolute_difference_as_percent_of_the_mean_size": 14.3, "mean_absolute_difference_in_changes_between_members_as_percent_of_their_mean_size": 17.6}, "HSE06 against r²SCAN+rVV10": {"on_each_member's_sign": {"agree": 6, "disagree": 0}, "on_each_pair's_order": {"agree": 15, "disagree": 0}, "mean_difference": -75.0, "mean_absolute_difference_as_percent_of_the_mean_size": 14.4, "mean_absolute_difference_in_changes_between_members_as_percent_of_their_mean_size": 17.3}}}, {"quantity": "the film's gap, in eV", "methods_and_checks": ["Single points, in VASP unless another code is named, on r²SCAN+rVV10 structures that the learned potential PET-MAD searched, at 0 K with static nuclei. One-shot HSE06 is HSE06's energy and levels on r²SCAN+rVV10's orbitals, without self-consistency. The crystals' ionisation energies in HSE06, one-shot or self-consistent, against 9 from photoemission on oxides and GaN: 7% off on average (our mark is 10%), and 3 are too large in size; the changes between them are 71% off (mark 50%), and 24 of 27 go the right way. This missed our marks. A search with twice the effort, from another seed, found a lower form, by over 0.02 J/m², in 0 of 40 bare films that keep their phase. The largest gain was 0.00 J/m², or 0% of their mean surface energy. The records give the forms so found, but a film with no such start may have missed as much. One-shot gaps are wider than self-consistent ones by 10% in TiO2, 32% in CeO2, and within 5% of them in our other compounds that had both."], "members": [{"member": "at -3% biaxial strain", "r²SCAN+rVV10": 4.23, "one-shot HSE06": 5.45, "HSE06": 5.35}, {"member": "at -1.5% biaxial strain", "r²SCAN+rVV10": 4.07, "one-shot HSE06": 5.29, "HSE06": 5.18}, {"member": "at its crystal's own lattice", "note": "A film that we count as having left this phase is 0.03 J/m² lower in r²SCAN+rVV10.", "r²SCAN+rVV10": 3.91, "one-shot HSE06": 5.13, "HSE06": 5.01}, {"member": "at +1.5% biaxial strain", "note": "A film that we count as having left this phase is 0.13 J/m² lower in r²SCAN+rVV10. Any faces with which it leaves its phase are passed over, so its faces needn't be those that it has at other thicknesses.", "r²SCAN+rVV10": 4.01, "one-shot HSE06": 5.28, "HSE06": 5.12}, {"member": "at +3% biaxial strain", "note": "It keeps its phase only while its symmetry is held.", "r²SCAN+rVV10": 3.59, "one-shot HSE06": 4.84, "HSE06": 4.67}, {"member": "with its lattice free", "note": "It has left its phase, as it was cut.", "r²SCAN+rVV10": 4.61, "one-shot HSE06": 5.86, "HSE06": 5.75}], "agreement": {"margin": 0.05, "all methods": {"on_each_member's_sign": {"agree": 6, "disagree": 0}, "on_each_pair's_order": {"agree": 14, "disagree": 0, "too_close_to_tell": 1}}, "one-shot HSE06 against r²SCAN+rVV10": {"on_each_member's_sign": {"agree": 6, "disagree": 0}, "on_each_pair's_order": {"agree": 14, "disagree": 0, "too_close_to_tell": 1}, "mean_difference": 1.24, "mean_absolute_difference_as_percent_of_the_mean_size": 30.4, "mean_absolute_difference_in_changes_between_members_as_percent_of_their_mean_size": 6.0}, "HSE06 against r²SCAN+rVV10": {"on_each_member's_sign": {"agree": 6, "disagree": 0}, "on_each_pair's_order": {"agree": 15, "disagree": 0}, "mean_difference": 1.11, "mean_absolute_difference_as_percent_of_the_mean_size": 27.3, "mean_absolute_difference_in_changes_between_members_as_percent_of_their_mean_size": 5.9}}}, {"quantity": "the crystal's ionisation energy through the film's faces, as their mean, in eV", "methods_and_checks": ["Single points, in VASP unless another code is named, on r²SCAN+rVV10 structures that the learned potential PET-MAD searched, at 0 K with static nuclei. One-shot HSE06 is HSE06's energy and levels on r²SCAN+rVV10's orbitals, without self-consistency. The crystals' ionisation energies in HSE06, one-shot or self-consistent, against 9 from photoemission on oxides and GaN: 7% off on average (our mark is 10%), and 3 are too large in size; the changes between them are 71% off (mark 50%), and 24 of 27 go the right way. This missed our marks. A search with twice the effort, from another seed, found a lower form, by over 0.02 J/m², in 0 of 40 bare films that keep their phase. The largest gain was 0.00 J/m², or 0% of their mean surface energy. The records give the forms so found, but a film with no such start may have missed as much. One-shot gaps are wider than self-consistent ones by 10% in TiO2, 32% in CeO2, and within 5% of them in our other compounds that had both."], "members": [{"member": "at -3% biaxial strain", "r²SCAN+rVV10": 8.12, "one-shot HSE06": 8.84, "HSE06": 8.86}, {"member": "at -1.5% biaxial strain", "r²SCAN+rVV10": 8.15, "one-shot HSE06": 8.86, "HSE06": 8.88}, {"member": "at its crystal's own lattice", "note": "A film that we count as having left this phase is 0.03 J/m² lower in r²SCAN+rVV10.", "r²SCAN+rVV10": 8.12, "one-shot HSE06": 8.84, "HSE06": 8.86}, {"member": "at +1.5% biaxial strain", "note": "A film that we count as having left this phase is 0.13 J/m² lower in r²SCAN+rVV10. Any faces with which it leaves its phase are passed over, so its faces needn't be those that it has at other thicknesses.", "r²SCAN+rVV10": 7.85, "one-shot HSE06": 8.58, "HSE06": 8.59}, {"member": "at +3% biaxial strain", "note": "It keeps its phase only while its symmetry is held.", "r²SCAN+rVV10": 7.68, "one-shot HSE06": 8.41, "HSE06": 8.42}, {"member": "with its lattice free", "note": "It has left its phase, as it was cut."}], "agreement": {"margin": 0.05, "all methods": {"on_each_member's_sign": {"agree": 5, "disagree": 0}, "on_each_pair's_order": {"agree": 7, "disagree": 0, "too_close_to_tell": 3}}, "one-shot HSE06 against r²SCAN+rVV10": {"on_each_member's_sign": {"agree": 5, "disagree": 0}, "on_each_pair's_order": {"agree": 7, "disagree": 0, "too_close_to_tell": 3}, "mean_difference": 0.722, "mean_absolute_difference_as_percent_of_the_mean_size": 9.0, "mean_absolute_difference_in_changes_between_members_as_percent_of_their_mean_size": 4.1}, "HSE06 against r²SCAN+rVV10": {"on_each_member's_sign": {"agree": 5, "disagree": 0}, "on_each_pair's_order": {"agree": 7, "disagree": 0, "too_close_to_tell": 3}, "mean_difference": 0.738, "mean_absolute_difference_as_percent_of_the_mean_size": 9.2, "mean_absolute_difference_in_changes_between_members_as_percent_of_their_mean_size": 1.7}}}, {"quantity": "the mean surface stress, in N/m", "methods_and_checks": ["Single points, in VASP unless another code is named, on r²SCAN+rVV10 structures that the learned potential PET-MAD searched, at 0 K with static nuclei. One-shot HSE06 is HSE06's energy and levels on r²SCAN+rVV10's orbitals, without self-consistency. It hasn't been checked against measurements. A search with twice the effort, from another seed, found a lower form, by over 0.02 J/m², in 0 of 40 bare films that keep their phase. The largest gain was 0.00 J/m², or 0% of their mean surface energy. The records give the forms so found, but a film with no such start may have missed as much."], "members": [{"member": "at -3% biaxial strain", "r²SCAN+rVV10": 3.7}, {"member": "at -1.5% biaxial strain", "r²SCAN+rVV10": 2.79}, {"member": "at its crystal's own lattice", "note": "A film that we count as having left this phase is 0.03 J/m² lower in r²SCAN+rVV10.", "r²SCAN+rVV10": 1.94}, {"member": "at +1.5% biaxial strain", "note": "A film that we count as having left this phase is 0.13 J/m² lower in r²SCAN+rVV10. Any faces with which it leaves its phase are passed over, so its faces needn't be those that it has at other thicknesses.", "r²SCAN+rVV10": -1.51}, {"member": "at +3% biaxial strain", "note": "It keeps its phase only while its symmetry is held.", "r²SCAN+rVV10": 0.56}]}]}